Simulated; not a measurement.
{"formula": "Zr4In5Ga2", "space_group": "P2/m", "property": "electric field gradients and quadrupole couplings", "method": {"name": "r²SCAN", "program": "dft", "known_error": "In our tests on 74 crystals, 83 quadrupole couplings of various elements lay typically 10% from the measured ones, and within 25% four times in five, though small ones can be far off."}, "notes": ["The gradients are for atoms at rest. Vzz is the tensor's principal value of largest size. A coupling is the size of eQVzz/h, for the isotope's tabulated quadrupole moment Q (Stone, IAEA, INDC(NDS)-0833, 2021). A site's number counts its element's sites in the structure's order.", "Spin–orbit coupling is left out, which can move the gradients at and beside In. In our tests it moved some heavy elements' by next to nothing, and Bi's in Bi₂Se₃ by over half."], "values": {"sites": {"Zr1": {"Vzz_1e21_V_per_m2": -8.85, "asymmetry": 0.16, "isotope": "91Zr", "quadrupole_coupling_size_MHz": 37.7, "highest_NQR_line_MHz": 11.2}, "Zr2": {"Vzz_1e21_V_per_m2": -8.42, "asymmetry": 0.32, "isotope": "91Zr", "quadrupole_coupling_size_MHz": 35.8, "highest_NQR_line_MHz": 10.5}, "In1": {"Vzz_1e21_V_per_m2": -13.8, "asymmetry": 0.79, "isotope": "115In", "quadrupole_coupling_size_MHz": 257, "highest_NQR_line_MHz": 40.6}, "In2": {"Vzz_1e21_V_per_m2": -7.72, "asymmetry": 0.1, "isotope": "115In", "quadrupole_coupling_size_MHz": 144, "highest_NQR_line_MHz": 24.0}, "In3": {"Vzz_1e21_V_per_m2": -7.11, "asymmetry": 0.01, "isotope": "115In", "quadrupole_coupling_size_MHz": 133, "highest_NQR_line_MHz": 22.1}, "Ga": {"Vzz_1e21_V_per_m2": 3.03, "asymmetry": 0.58, "Vzz_axis": "along b", "isotope": "69Ga", "quadrupole_coupling_size_MHz": 12.5, "highest_NQR_line_MHz": 6.6}}}, "structure": {"cell": {"a": 7.609, "b": 3.193, "c": 9.567, "beta": 94.46}, "sites": [["Zr", "2m", 0.2427, 0, 0.557], ["Zr", "2m", 0.3241, 0, 0.1289], ["In", "1b", 0, 0.5, 0], ["In", "2n", 0.0557, 0.5, 0.3103], ["In", "2n", 0.3219, 0.5, 0.8445], ["Ga", "2n", 0.4382, 0.5, 0.3691]], "relaxed_in": "r²SCAN", "starting_structure": "a calculated one from the Alexandria database"}, "ground_state": {"method": "r²SCAN", "program": "dft", "energy_above_hull_meV_per_atom": 61, "magnetic_order": "none"}, "notes_on_the_results": {"notes": ["By Löwdin's projections, Ga's p orbital along the axis of Vzz holds 0.75 electrons, and the two across it 0.79 each on average. These counts move charge from anions to cations, so they compare only between sites with like neighbours, and to about 0.03 electron. In our tests an imbalance of under 0.2 electron followed the gradient poorly.", "At Zr1, Zr2, In1, In2 and In3, a coarser mesh of k-points may change the gradient by up to a quarter, or by 0.04 × 10²¹ V/m² where it is small."]}, "run_times": {"this_property": ["r²SCAN single point with electric field gradients, 2 runs (11 atoms): 14 s (400 k-points) and 21 s (840 k-points) on 16 vCPUs (AMD EPYC).", "r²SCAN single point (11 atoms, 400 k-points): 18 s on 16 vCPUs (AMD EPYC).", "Together these used 14 vCPU-minutes."]}}